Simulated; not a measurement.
{"defect": "a vacancy of N", "passivant": "H", "place": "3.7 Å into the amorphous Si₃N₄ from interface 1, Si(001) under Si₃N₄", "stack": "Si₃N₄ on Si(001)", "series": ["the passivants of one N vacancy (at N206, a vacancy of N) in a stack of Si₃N₄ on Si(001), by the passivant", "H at the N vacancy of amorphous Si₃N₄ in a stack of Si₃N₄ on Si(001), by its depth at interface 1, Si(001) under Si₃N₄"], "model": "The clean cell has 253 atoms and is 11.5 × 11.5 Å in the plane. It repeats 19 Å of Si and 10 Å of amorphous Si₃N₄, with no vacuum. In the plane the Si has r²SCAN's lattice constant (a = 5.444 Å). The film is one small network of about 2.9 g/cm³, which stands in for the glass. 12% of its atoms are H, which its band edges and permittivity leave out. The channel's atoms with one, two and three bonds to N number 1, 6 and 2 at interface 1, and 2, 5 and 3 at interface 2. The cell has one twofold N atom and one fourfold N atom. The cell is one of 48 networks that were annealed by switching bonds under a model of springs, with 18 H atoms on chosen sorts of site. The learned potential PET-MAD relaxed the lowest, and r²SCAN chose among eight for a low energy, a clean gap, a small field in the channel and a usual density. The cell was aged until 47 anneals and pushes with PET-MAD proposed nothing that r²SCAN put 0.01 eV lower. r²SCAN then relaxed its atoms and its period. A real interface has many local structures, and this is only one.", "method": "Plane-wave PAW DFT in our DFT code, with waves that fade out about a cutoff of 510 eV and end at 561, the one k-point (¼, ¼, ¼) and 0.01 eV of Gaussian smearing. The meta-GGA r²SCAN and the screened hybrid HSE06 each relaxed all the atoms, at a fixed lattice. The learned potential PET-MAD, which knows no charge, relaxed 72 starts of the bare defect and 44 with the passivant, and proposed their forms. Rough neutral single points, and then the relaxed states' orbitals, suggested which charges could be stable with the Fermi level between about -1.4 and 2.7 eV on HSE06's scale below. No charge past ±4 was tried, nor past ±2 in a cell that differs from the clean one only by an O atom or an added H. r²SCAN relaxed the likeliest forms, and any that were built by rule, with the charge +3, +1, 0 or −1 when bare and +2, +1, 0, −1 or −2 with the passivant. In each charge that the bare defect or the passivated one held, it also relaxed any new form among the lowest two that another learned potential found from those forms and 32 or more distortions. For the bare and the passivated defect that search had two rounds, whose starts and forms are counted together, repeats included. The second had more and other distortions, and handed up to twice as many forms to r²SCAN. At the last, a form in which the passivant had left the vacancy also counted if its charge lay at either of them. Where the passivant lay over 1.2 Å above or below the vacancy, and the fitted dipole put the charge towards that, the model of the images was centred where that dipole was least, of five points from one to the other. At the last, one or more charges were also relaxed from the next charge's atoms. HSE06 relaxed the lowest of them, and further starts. Each charge's lowest state was then solved again with a free spin and a search for lower electronic states. A charge counts only if it stays at the defect, and its periodic images are removed by this study's own solution of Komsa and Pasquarello's model for layered dielectrics. The single points are only of the charges that HSE06 holds. So small a cell can't show a shallow level. A layer's band edges are calculated apart, in the same functional on a k-mesh, and lined up by the potential at its inner atoms. They are the bulk material's, and lack a thin layer's confinement, though a monolayer's are those of the lone sheet. A crystal's have r²SCAN's shift from spin–orbit coupling, which nothing else has, and a glass's lie in the tails of its bands. No energy has vibrations or temperature.", "known_errors": "Against 10 measured activation energies of H₂'s reaction with dangling bonds and of the H's loss, with zero-point terms, HSE06 was 0.35 eV off on average (16% of their size). That missed our marks, but beat predicting no change between like cases. The others' mean misses were: HISS 0.36 eV (17%), r²SCAN 0.39 eV (18%). At the Si and Ge of a channel, its barriers counted from H₂ in the gas were on average 0.33 eV too low (21%), and its energies to free an H atom 0.48 eV too high (18%). Some of the measured barriers count from H₂ dissolved in the oxide, which could move that first error by 0.1 eV (6%) either way. Those are all in Si, SiGe, SiC or SiO₂, and no other material's, passivant's or step's energy was checked. r²SCAN's anharmonic X–H stretches were on average 2.6% from 12 measured ones, some of them on free surfaces. That failed our check, as it did no better between like cases than predicting no change. Against 10 measured levels of dangling bonds at Si and SiC under SiO₂, HSE06 was 0.58 eV off on average (28% of the gap). That failed our check, as it did no better between like cases than predicting no change. On Si its +1/0 levels were on average 0.31 eV too low (28%), and its 0/−1 levels 0.13 eV too high (12%). On SiC those of a C adatom over a second-layer C, which may not be the measured centre, were 2.01 eV too high (62%). Against 46 measured levels of main-group defects in bulk crystals, placed in the middle of such stacks' channels, HSE06 gave a value for 43, and was 0.13 eV off on average (7% of the gap). That missed our marks, but beat predicting no change between like cases. Against 24 measured levels of transition metals placed likewise, HSE06 was 0.18 eV off on average (13% of the gap). That passed our check. Against 9 measured levels in insulators, which are less surely assigned, HSE06 gave a value for 7, and was 0.54 eV off on average (8% of the insulator's calculated gap), mostly too low. That missed our marks, but beat predicting no change between like cases. Against 36 measured valence offsets at insulators, HSE06 was 0.73 eV off on average (36% of their size), mostly too low. That missed our marks, but beat predicting no change between like cases. HSE06's isotropic hyperfine couplings were a median of 22% from 9 measured ones. That missed our marks, but beat predicting no change between like cases. This stack's HSE06 barrier for holes from Si into amorphous Si₃N₄, as a mean over its interfaces, is 0.43 eV (23%) under the median of 5 laboratories' measurements. This stack's HSE06 barrier for electrons from the valence edge of Si into amorphous Si₃N₄, as a mean over its interfaces, is 0.20 eV (6%) under one laboratory's measurement. At the nitride's K centre (a dangling bond on Si with three N behind it), HSE06 had the neutral's spin on that Si, as measured, at 6 of 6 sites, and the measured negative U at 2 of 6 sites (with no value at 1). The mean of its two levels was 1.22 eV too low (27% of the gap). This is no independent check. A 4×4 k-mesh moved r²SCAN's formation energies of seven defects by up to 0.03 eV (about 1%) in a stack on Si that is 12 Å wide, and a Si vacancy's by 0.18 eV (about 5%) in one of 11 Å. The search for forms had one round unless the method says two, and it can miss a lower one, above all in a glass. After one round, a harder search put some charge over 0.1 eV lower in r²SCAN in 18 of 70 random defects, by 0.55 eV on average (19% of those formation energies) and up to 1.3. After two, a third round did so in 8 of 50 others, by 0.47 eV on average (23% of those formation energies) and up to 1.0. A state with fewer than two unpaired electrons had our DFT code's light search for lower electronic states, and its standard one lowered none of 180 such states. In 139 defects, VASP's r²SCAN levels on the same structures differed by 0.02 eV on average (0.8% of the first layer's HSE06 gap). In 73 cases drawn at random, a wider search from another seed found a passivated form over 0.1 eV lower in r²SCAN for 21, by up to 3.44 eV (74% of its binding energy). In 69 cases, VASP's r²SCAN binding energy on the same structures differed by 0.03 eV on average (0.5%).", "notes": ["In HSE06's charge +2 the passivant has left the vacancy's neighbours, and bonds only to N224. That charge's energies and levels are those of the open vacancy with the passivant beside it.", "In HSE06's charge +1 the passivant has left the vacancy's neighbours, and bonds only to N224. That charge's energies and levels are those of the open vacancy with the passivant beside it.", "In HSE06's charge 0 the passivant has left the vacancy's neighbours, and bonds only to N242. That charge's energies and levels are those of the open vacancy with the passivant beside it.", "The lone interstitial: In HSE06's charge +1 it brings the new bonds N139–Si178 and N215–H254.", "Bare: The defect may have further levels in its own layer's wider gap, since a charge whose orbital lies in the bands of Si can't be kept on it here.", "With the passivant: The defect may have further levels in its own layer's wider gap, since a charge whose orbital lies in the bands of Si can't be kept on it here.", "With the passivant: A level within about 1 eV of an edge of amorphous Si₃N₄ may be that of a carrier which the glass traps by itself, beside the defect.", "With the passivant: In charge +2 it lies 1.4 Å into the amorphous Si₃N₄ from interface 1, Si(001) under Si₃N₄.", "With the passivant: In charge +1 it lies 1.4 Å into the amorphous Si₃N₄ from interface 1, Si(001) under Si₃N₄.", "With the passivant: At a level outside the gap of Si, one of the two charges would in time give its carrier to those bands. It stays at the defect here, since this thin cell's gap is wider or its own atoms hold it."], "conventions": "Edges, levels and orbitals count from each functional's own valence edge of Si, where that layer comes nearest to the bare defect, though a lone interstitial inside that layer counts from the edge at its own place. A built-in field makes that edge vary with depth, which moves any energy that changes the charge. A binding energy is what it takes to remove the passivant, and a reaction energy is negative where passivation gives energy off. An energy at an edge or at mid-gap has the Fermi level there in Si, and each defect in its lowest held charge. Atoms keep their numbers in the clean stack, added ones follow those, and z runs across the layers. Each near atom is at its periodic image nearest the defect, so a bond may cross the cell's edge. An IAO charge is an atom's charge in our DFT code's intrinsic atomic orbitals.", "band_edges_eV": {"HSE06": {"Si": {"valence": 0.0, "conduction": 1.13}, "amorphous Si₃N₄": {"valence": -1.43, "conduction": 3.02}}, "HISS": {"Si": {"valence": 0.0, "conduction": 1.41}, "amorphous Si₃N₄": {"valence": -1.7, "conduction": 3.57}}, "TASK": {"Si": {"valence": 0.0, "conduction": 1.0}, "amorphous Si₃N₄": {"valence": -1.33, "conduction": 3.18}}, "r²SCAN": {"Si": {"valence": 0.0, "conduction": 0.76}, "amorphous Si₃N₄": {"valence": -1.09, "conduction": 2.47}}, "G₀W₀ from HSE06, in the bulk crystal, on HSE06's scale, with no like correction to the defect's levels": {"known_error": "G₀W₀'s edges aren't shown to be better than the hybrids'. It has no vertex terms or vibrations, its gap of Si is 1.41 eV, or 26% over the 1.12 measured at room temperature, and a start from r²SCAN made seven crystals' gaps 6 to 15% narrower.", "Si": {"valence": -0.55, "conduction": 0.86}}}, "binding_energy_eV": {"against a free H atom": {"with both in charge +1": {"HSE06": 2.13, "HISS": 2.12, "r²SCAN": 2.31}, "with both in charge 0": {"HSE06": 3.28, "HISS": 3.37, "r²SCAN": 3.23}, "with both in charge −1": {"HSE06": 1.38, "HISS": 1.41, "r²SCAN": 1.53}, "at the valence edge": {"HSE06": 2.68, "HISS": 2.57, "r²SCAN": 3.08}, "at mid-gap": {"HSE06": 3.24, "HISS": 3.28, "r²SCAN": 3.23}, "at the conduction edge": {"HSE06": 2.9, "HISS": 2.95, "r²SCAN": 2.98}}, "against interstitial H, as found at one place 4.3 Å into the amorphous Si₃N₄": {"at the valence edge, where HSE06 gives that the charge +1": {"HSE06": -0.21, "r²SCAN": 0.47}, "at mid-gap, where HSE06 gives that the charge +1": {"HSE06": 0.92, "r²SCAN": 1.01}, "at the conduction edge, where HSE06 gives that the charge +1": {"HSE06": 1.14, "r²SCAN": 1.14}}}, "reaction_energy_at_mid-gap_eV": {"exchanging atoms with H₂ molecules": {"HSE06": -0.98, "HISS": -1.02, "r²SCAN": -0.9}}, "effect on the gap of Si": {"bare, it has a deep level in the gap; with the passivant, it is neutral across the gap, but in charge 0 the passivant has left the vacancy": ["HSE06", "HISS", "TASK", "r²SCAN"]}, "lowest_held_charges_as_the_Fermi_level_rises_through_that_gap": {"bare": {"HSE06": ["+1", "0", "−1"], "HISS": ["+1", "0", "−1"], "TASK": ["+1", "0", "−1"], "r²SCAN": ["+1", "0", "−1"]}, "passivated": {"HSE06": ["0"], "HISS": ["0"], "TASK": ["0"], "r²SCAN": ["0"]}}, "charge_transition_levels_eV": {"bare": {"+1/0": {"HSE06": 0.6, "HISS": 0.79, "TASK": 0.27, "r²SCAN": 0.16}, "0/−1": {"HSE06": 0.75, "HISS": 0.99, "TASK": 0.53, "r²SCAN": 0.51}}, "passivated": {"+2/+1, which are never the lowest together in HSE06": {"HSE06": 0.23, "HISS": 0.41, "TASK": -0.12, "r²SCAN": -0.2}, "+2/0": {"HSE06": -0.16, "HISS": -0.02, "TASK": -0.52, "r²SCAN": -0.48}, "+1/0, which are never the lowest together in HSE06": {"HSE06": -0.55, "HISS": -0.45, "TASK": -0.93, "r²SCAN": -0.76}, "0/−1": {"HSE06": 2.64, "HISS": 2.95, "TASK": 2.36, "r²SCAN": 2.21}}}, "agreement_of_the_functionals": {"spread_of_the_binding_energy_at_mid-gap": "0.05 eV, or 2% of HSE06's binding energy", "all_give_the_reaction_with_the_elements_one_sign": true}, "bare_at_mid-gap_in_HSE06": [{"charge": "+1", "net_spin_moment_mu_B": 0, "atoms": [{"atom": "Si171", "bonds_angstrom": {"N141": 1.767, "N229": 1.791, "N235": 1.827, "Si192": 2.491}, "bond_angles_degrees": [89.5, 100.1, 110.4, 112.2, 117.9, 121.0], "iao_charge": 1.09, "iao_charge_in_the_clean_stack": 1.48}, {"atom": "Si177", "bonds_angstrom": {"N230": 1.662, "N240": 1.666, "N197": 1.673, "N137": 1.927}, "bond_angles_degrees": [89.5, 99.9, 104.9, 109.7, 111.4, 132.5], "iao_charge": 1.5, "iao_charge_in_the_clean_stack": 1.5}, {"atom": "Si192", "bonds_angstrom": {"N224": 1.759, "N200": 1.788, "N242": 1.798, "Si171": 2.491}, "bond_angles_degrees": [88.4, 96.2, 102.6, 111.8, 120.3, 125.1], "iao_charge": 1.08, "iao_charge_in_the_clean_stack": 1.47}], "distances_across_the_defect_angstrom": {"Si171–Si192": 2.49, "Si177–Si192": 3.73, "Si171–Si177": 4.36}, "new_bonds_angstrom": {"N137–Si177": 1.93, "Si171–Si192": 2.49}, "largest_move_of_a_host_atom_angstrom": {"within 5 Å": 1.09, "beyond": 0.18}, "included_correction_for_periodic_images_eV": 0.1}], "passivated_in_HSE06": [{"charge": "+2", "net_spin_moment_mu_B": 0, "atoms": [{"atom": "H254", "bonds_angstrom": {"N224": 1.023}, "iao_charge": 0.33}], "new_bonds_angstrom": {"N137–Si177": 1.91, "Si171–Si192": 2.49, "N224–H254": 1.02}, "largest_move_of_a_host_atom_angstrom": {"within 5 Å": 1.09, "beyond": 0.3}, "included_correction_for_periodic_images_eV": 0.41}, {"charge": "+1", "net_spin_moment_mu_B": 1, "atoms": [{"atom": "H254", "bonds_angstrom": {"N224": 1.023}, "iao_charge": 0.32}, {"atom": "Si177", "bonds_angstrom": {"N197": 1.684, "N230": 1.698, "N240": 1.733}, "bond_angles_degrees": [98.1, 110.3, 120.2], "iao_charge": 1.16, "iao_charge_in_the_clean_stack": 1.5}], "new_bonds_angstrom": {"Si171–Si192": 2.48, "N224–H254": 1.02}, "largest_move_of_a_host_atom_angstrom": {"within 5 Å": 0.42, "beyond": 0.16}, "hirshfeld_spins": {"Si177": 0.27, "Si192": 0.17, "Si171": 0.13, "N230": 0.08}, "hyperfine_couplings_MHz": [{"atom": "Si177", "isotope": "Si-29", "isotropic": -386.8, "principal_values": [-458.5, -351.7, -350.2]}, {"atom": "Si171", "isotope": "Si-29", "isotropic": -199.8, "principal_values": [-236.5, -182.2, -180.8]}, {"atom": "Si192", "isotope": "Si-29", "isotropic": 79.3, "principal_values": [42.2, 94.1, 101.5]}, {"atom": "N230", "isotope": "N-14", "isotropic": 20.1, "principal_values": [15.6, 15.9, 28.9]}], "localised_orbitals": [{"eV": 0.75, "spin": "down", "filling": 0.0, "share_on_the_near_atoms": 0.59, "largest_shares": {"Si177": 0.25, "Si192": 0.18, "Si171": 0.13, "N230": 0.07}}], "included_correction_for_periodic_images_eV": 0.11}, {"charge": "0", "net_spin_moment_mu_B": 0, "atoms": [{"atom": "H254", "bonds_angstrom": {"N242": 1.021}, "iao_charge": 0.31}, {"atom": "Si192", "bonds_angstrom": {"N224": 1.79, "N200": 1.817, "Si177": 2.297, "Si171": 2.366}, "bond_angles_degrees": [99.4, 100.0, 104.6, 114.4, 116.3, 117.9], "iao_charge": 0.67, "iao_charge_in_the_clean_stack": 1.47}, {"atom": "N242", "bonds_angstrom": {"H254": 1.021, "Si191": 1.737, "Si190": 1.757}, "bond_angles_degrees": [101.2, 106.9, 151.5], "iao_charge": -1.03, "iao_charge_in_the_clean_stack": -1.1}], "new_bonds_angstrom": {"Si171–Si192": 2.37, "Si177–Si192": 2.3, "N242–H254": 1.02}, "broken_bonds_angstrom": {"Si192–N242": 2.91}, "largest_move_of_a_host_atom_angstrom": {"within 5 Å": 0.99, "beyond": 0.24}, "included_correction_for_periodic_images_eV": 0.0, "near_atoms_angstrom": {"H254": [0.0, 0.0, 0.0], "N242": [-0.92, -0.18, -0.39], "Si191": [-1.11, 1.16, -1.48], "Si190": [-1.57, -1.58, 0.46], "N251": [0.79, 0.49, 2.08], "N208": [0.25, 2.17, -1.05], "Si154": [-0.89, 0.39, 2.63], "N253": [-1.29, -1.25, 2.18], "N227": [1.42, -1.98, -1.62], "Si159": [1.02, -2.87, -0.17], "N149": [-0.68, -3.0, 0.02], "Si175": [1.83, -0.93, 2.4], "H134": [2.72, 1.13, -1.22], "Si193": [0.85, 3.12, 0.28], "N233": [1.6, -2.47, 1.46], "N200": [-2.18, 1.46, 2.05], "N250": [2.35, 2.3, 0.61], "N224": [-2.53, 2.02, -0.97], "Si192": [-3.2, 1.35, 0.55], "Si171": [-4.46, -0.64, 0.36], "Si177": [-4.87, 2.82, 1.13]}}, {"charge": "−1", "net_spin_moment_mu_B": 1, "atoms": [{"atom": "H254", "bonds_angstrom": {"Si177": 1.556}, "iao_charge": -0.21}], "new_bonds_angstrom": {"Si171–Si192": 2.44, "Si177–H254": 1.56}, "largest_move_of_a_host_atom_angstrom": {"within 5 Å": 0.78, "beyond": 0.17}, "hirshfeld_spins": {"Si192": 0.21, "Si177": 0.21, "Si171": 0.12, "H254": 0.06}, "hyperfine_couplings_MHz": [{"atom": "Si171", "isotope": "Si-29", "isotropic": -328.9, "principal_values": [-356.9, -315.5, -314.4]}, {"atom": "Si177", "isotope": "Si-29", "isotropic": -232.1, "principal_values": [-274.4, -212.3, -209.6]}, {"atom": "Si192", "isotope": "Si-29", "isotropic": -199.0, "principal_values": [-245.9, -178.0, -173.2]}, {"atom": "H254", "isotope": "H-1", "isotropic": 90.7, "principal_values": [78.6, 91.8, 101.8]}], "localised_orbitals": [{"eV": 1.1, "spin": "up", "filling": 1.0, "share_on_the_near_atoms": 0.75, "largest_shares": {"Si192": 0.18, "Si177": 0.17, "H254": 0.12, "Si171": 0.1}}], "included_correction_for_periodic_images_eV": 0.1}], "hydrogen's_vibrations_in_r²SCAN": {"charge": "0", "stretches_with_only_that_bond's_atoms_moving_per_cm": [{"bond": "N242–H254", "length_angstrom": 1.022, "with_H": {"harmonic": 3404, "anharmonic_fundamental": 3249}, "with_D": {"harmonic": 2487, "anharmonic_fundamental": 2404}}], "harmonic_modes_of_its_H_with_all_other_atoms_held_per_cm": [482, 1238, 3301], "their_zero_point_energy_eV": {"H": 0.311, "D": 0.22}}, "higher_forms_with_the_passivant": {"charge +2": {"r²SCAN": [{"eV_higher": 0.17, "net_spin_moment_mu_B": 0, "new_bonds_angstrom": {"N137–Si177": 1.93, "Si171–H254": 1.71, "Si192–H254": 1.66}}, {"eV_higher": 0.34, "net_spin_moment_mu_B": 0, "new_bonds_angstrom": {"N137–Si177": 1.94, "Si171–Si192": 2.5, "N200–H254": 1.04}}, {"eV_higher": 0.46, "net_spin_moment_mu_B": 0, "new_bonds_angstrom": {"N137–Si177": 1.95, "Si171–Si192": 2.46, "N235–H254": 1.03}}, {"eV_higher": 0.51, "net_spin_moment_mu_B": 0, "new_bonds_angstrom": {"N137–Si177": 1.93, "Si171–Si192": 2.49, "N229–H254": 1.03}}, {"eV_higher": 0.91, "net_spin_moment_mu_B": 0, "new_bonds_angstrom": {"N230–H254": 1.02}, "broken_bonds_angstrom": {"Si166–N230": 3.63}}]}, "charge +1": {"r²SCAN": [{"eV_higher": 0.24, "net_spin_moment_mu_B": 1, "new_bonds_angstrom": {"Si171–Si192": 2.5, "N200–H254": 1.04}}, {"eV_higher": 0.47, "net_spin_moment_mu_B": 1, "new_bonds_angstrom": {"Si171–H254": 1.58, "Si192–H254": 1.69}}, {"eV_higher": 0.62, "net_spin_moment_mu_B": 1, "new_bonds_angstrom": {"Si171–Si192": 2.47, "N229–H254": 1.03}}, {"eV_higher": 0.76, "net_spin_moment_mu_B": 1, "new_bonds_angstrom": {"Si171–Si192": 2.49, "N197–H254": 1.03}}, {"eV_higher": 0.89, "net_spin_moment_mu_B": 1, "new_bonds_angstrom": {"Si171–Si192": 2.51, "N230–H254": 1.04}}, {"eV_higher": 1.0, "net_spin_moment_mu_B": 1, "new_bonds_angstrom": {"N137–Si177": 1.95, "Si192–H254": 1.56}}, {"eV_higher": 1.19, "net_spin_moment_mu_B": 1, "new_bonds_angstrom": {"Si171–Si192": 2.56, "N240–H254": 1.03}}]}, "charge 0": {"HSE06": [{"eV_higher": 0.17, "net_spin_moment_mu_B": 0, "new_bonds_angstrom": {"Si171–Si192": 2.41, "Si177–H254": 1.46}}], "r²SCAN": [{"eV_higher": 0.14, "net_spin_moment_mu_B": 0, "new_bonds_angstrom": {"Si171–Si192": 2.41, "Si177–H254": 1.46}}, {"eV_higher": 0.68, "net_spin_moment_mu_B": 0, "new_bonds_angstrom": {"Si171–Si192": 2.35, "Si177–Si192": 2.42, "N224–H254": 1.02}}, {"eV_higher": 0.8, "net_spin_moment_mu_B": 0, "new_bonds_angstrom": {"Si171–H254": 1.47, "Si177–Si192": 2.41, "Si192–H254": 1.81}}, {"eV_higher": 0.95, "net_spin_moment_mu_B": 0, "new_bonds_angstrom": {"Si171–Si192": 2.36, "Si177–Si192": 2.41, "N200–H254": 1.03}}, {"eV_higher": 1.12, "net_spin_moment_mu_B": 0, "new_bonds_angstrom": {"N141–Si182": 1.81, "Si171–Si192": 2.34, "N230–H254": 1.03}, "broken_bonds_angstrom": {"Si182–N218": 2.81}}, {"eV_higher": 1.41, "net_spin_moment_mu_B": 0, "new_bonds_angstrom": {"Si171–Si192": 2.38, "Si177–Si192": 2.4, "N229–H254": 1.03}}, {"eV_higher": 1.88, "net_spin_moment_mu_B": 0, "new_bonds_angstrom": {"Si171–Si192": 2.37, "Si177–Si192": 2.4, "N240–H254": 1.03}}, {"eV_higher": 3.19, "net_spin_moment_mu_B": 0, "new_bonds_angstrom": {"N137–Si177": 1.97, "Si192–H254": 1.5}}]}}, "charges_tried_and_not_held_with_the_passivant": {"HSE06": {"−2": "an electron lay in the stack's own empty states, wholly or in part"}, "r²SCAN": {"−2": "an electron lay in the stack's own empty states, wholly or in part"}}, "run_times": ["r²SCAN relaxation in our DFT code, 46 runs (252 to 254 atoms): 48 to 450 s each on 16 vCPUs (AMD EPYC, AMD EPYC 9755, Intel Xeon).", "search of the defect's forms with the learned potential PET-MAD, 6 runs (252 to 254 atoms): 232 to 598 s each on 16 vCPUs (AMD EPYC, Intel Xeon).", "r²SCAN single point with a search for lower states in our DFT code, 7 runs (252 to 254 atoms): 81 to 457 s each on 16 vCPUs (AMD EPYC, Intel Xeon).", "r²SCAN rough single points on the proposed forms in our DFT code, 14 runs (252 to 254 atoms): 52 to 171 s each on 16 vCPUs (AMD EPYC, AMD EPYC 9755, Intel Xeon).", "relaxations with a learned potential, and not DFT, 20 runs (252 to 254 atoms): 4 to 16 s each on one shared H100.", "HSE06 relaxation in our DFT code, 6 runs (253 to 254 atoms): 264 to 1,405 s each on 16 vCPUs (AMD EPYC, Intel Xeon).", "HSE06 single point with a search for lower states in our DFT code, 4 runs (253 to 254 atoms): 389 to 1,078 s each on 32 vCPUs (AMD EPYC, Intel Xeon).", "HSE06 relaxation in our DFT code, 3 runs (252 atoms): 17 to 21 s each on one H200.", "HSE06 relaxation in our DFT code, 9 runs (252 to 253 atoms): 15 to 36 s each on one H100.", "HSE06 single point with a search for lower states in our DFT code, 3 runs (252 atoms): 28 to 36 s each on one H200.", "r²SCAN relaxation in our DFT code, 40 runs (253 atoms): 10 to 37 s each on one H100.", "r²SCAN single point with a search for lower states in our DFT code, 8 runs (253 atoms): 10 to 19 s each on one H100.", "HSE06 single point with a search for lower states in our DFT code, 5 runs (253 atoms): 29 to 49 s each on one H100.", "HISS single point with a search for lower states in our DFT code, 2 runs (252 atoms): 45 to 53 s each on one H200.", "HISS single point with a search for lower states in our DFT code (253 atoms): 376 s on 32 vCPUs (AMD EPYC).", "HISS single point with a search for lower states in our DFT code, 5 runs (252 to 253 atoms): 43 to 66 s each on one H100.", "TASK single point with a search for lower states in our DFT code, 4 runs (252 to 253 atoms): 80 to 331 s each on 16 vCPUs (AMD EPYC).", "TASK single point with a search for lower states in our DFT code, 4 runs (253 atoms): 11 to 28 s each on one H100.", "r²SCAN displacements of hydrogen in our DFT code (253 atoms): 604 s on 16 vCPUs (AMD EPYC 9755)."]}